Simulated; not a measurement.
{"formula": "SrAl2Sb2O7", "space_group": "R32", "property": "point defect", "of": {"defect": "Mn on Sb's site"}, "method": {"name": "r²SCAN supercell at one k-point, searched from several starting structures in PBEsol, corrected for its size, and set against HSE06's band edges", "program": "VASP 6.6.1, with our DFT code for the band edges and the permittivity, and pydefect 0.10.1 for the correction", "known_error": "Twenty-nine levels of Ti to Cu, nearly all in tetrahedral semiconductors, were 0.2 eV from measured ones on average, but both in gaps of over 3.5 eV were 0.8 too high; formation energies were 0.5 eV off for Schottky and Frenkel pairs, nearly all in halides, and a like calculation of neutral oxygen vacancies was 0.8 eV off."}, "notes": ["Charges from +4 to −2 were calculated, in a supercell of 48 atoms whose images lie 9.9 Å apart. There, at one mean-value k-point, away from Γ, VASP relaxed 31 defect structures with PBEsol, and then, with r²SCAN, the best at each charge that the defect held. A relaxation stops, often at its first step in the second functional, once it is predicted to gain under 4 meV more in the first or 8 meV in the second, and that gain is counted. One that runs out of steps may have up to 50 meV left. The size correction (after Kumagai and Oba) uses a static permittivity of 6.0 to 8.8 by axis.", "Only the nearest neighbours are listed, so longer bonds may be left out.", "The remaining notes are on the crystal's structure and ground state.", "The gap in r²SCAN is typically 20 to 30% too narrow, by our tests."], "caution": "Some of these results are doubtful; see the notes after them.", "values": {"stable_charges": null, "transition_levels": null, "formation_energy_with_fermi_level_at_valence_band_top_eV": null, "formation_energy_with_fermi_level_in_mid_gap_eV": null}, "structure": {"cell": {"a": 5.36, "c": 23.355}, "sites": [["Sr", "3a", 0, 0, 0], ["Al", "6c", 0, 0, 0.4263], ["Sb", "6c", 0, 0, 0.2214], ["O", "3b", 0, 0, 0.5], ["O", "18f", -0.0002, 0.613, 0.0672]], "relaxed_in": "r²SCAN", "starting_structure": "a calculated one, made by putting other elements into a structure from the Materials Project or the Crystallography Open Database and relaxing it with the learned potential PET-OMat"}, "ground_state": {"method": "r²SCAN", "program": "our DFT code", "energy_above_hull_meV_per_atom": 25, "magnetic_order": "none"}, "notes_on_the_results": {"notes": ["The band edges are HSE06's, by our DFT code, 4.4 eV apart. Aligned by the mean electrostatic potential, HSE06's valence-band top lies 0.45 eV below r²SCAN's, and its conduction-band bottom 0.22 eV above r²SCAN's, whose gap is 3.71 eV with the supercell's settings. These values leave out spin–orbit coupling, which hardly changes the ground state's gap. Unless it is said below, a deep level stays put while those edges move, so its depth changes by that edge's shift.", "The defect's levels aren't settled, since at a charge of +4 and +3 the whole cell rearranged. Started from the same rearrangement, the perfect supercell gains nothing that matters in PBEsol, so the rearrangement is the defect's own, and reaches too far for this cell.", "The study goes on without counting those runs of the defect, so none of the numbers below is settled. That leaves no calculated state at a charge of +4 and +3, though one there may be stable. It may lie far lower, so any formation energy below may be far too high, and any charge beyond those that were calculated is a guess. As the Fermi level rises through the gap, the defect's charge goes from +1 to 0, then −1. (+1/0) lies 0.90 eV above the valence-band top and 3.47 eV below the conduction-band bottom. (0/−1) lies 2.49 eV above the valence-band top and 1.88 eV below the conduction-band bottom.", "At a charge of +1, with three unpaired electrons and 97% of the atoms' spin on one Mn, it has 3 O at 1.69 Å, where Sb had 3 O at 1.96 Å, and lies 1.2 Å off the site. At a charge of 0, with four unpaired electrons and 95% of the atoms' spin on one Mn, it has 3 O at 1.79 Å, where Sb had 3 O at 1.96 Å, and lies 1.0 Å off the site. At a charge of −1, with five unpaired electrons and 95% of the atoms' spin on one Mn, it has 3 O at 1.93 Å, where Sb had 3 O at 1.96 Å, and lies 0.9 Å off the site.", "Formation energy, not settled: 1.84 eV with the Fermi level in mid-gap (0.94 eV at the valence-band top and −0.04 eV at the conduction-band bottom), under the conditions of growth that favour the defect most, with chemical potentials, counted from the elements at 0 K, of −1.77 eV for Mn and −0.12 eV for Sb, in equilibrium with solid AlSbO₃ from Alexandria, solid SrAl₁₂O₁₉ from the Materials Project, solid SrSb₂O₄ (structure by analogy), solid Mn₃O₄ and solid Sr₂Sb₂O₇ from the Materials Project. Where the energy is below zero, the defect would form until it had moved the Fermi level. These energies put the crystal 25 meV per atom above its competing phases of other formulas, which is within the functional's error, so it is taken as level with them, which narrows the chemical potentials' range or fixes them.", "At a charge of −1 the defect can capture a hole from the valence-band top, which frees 2.49 eV. Its luminescence isn't settled, since its levels aren't, so these numbers are only for information. The atoms then move, by 3.0 amu^½ Å in mass-weighted distance, and give 1.27 eV to phonons, so the emission peaks at 1.23 eV. Of that relaxation, 0.36 eV is the correction for the cell's size, mostly for the ions' polarisation beyond it. The motion and its forces are only those within the cell. By the forces that set off that motion, the phonons' mean energy is 64 meV, and so the Huang–Rhys factor is 20. That makes the band 0.67 eV wide at half its height in the cold, and 0.73 eV at 300 K. The two states' parabolas cross 0.30 eV up, which is the classical barrier to capture without light. Any error in HSE06's gap passes into these energies.", "At a charge of +4 and +3 at least one starting structure didn't settle, or rearranged the whole cell, and is left out. Where Mn has a partly filled d or f shell, its levels are less sure, since r²SCAN misplaces such a shell.", "These further numbers aren't settled. A state at a charge of +3 isn't counted, since the whole cell rearranged. If it is counted, then by r²SCAN's own states, at +3, +2, +1, 0, −1 and −2, (+3/+1) lies 0.23 eV above the valence-band top."]}, "run_times": {"this_property": ["Our DFT code, r²SCAN single point (12 atoms, 49 k-points): 4 s on 4 vCPUs (AMD EPYC).", "Our DFT code, HSE06 single point (12 atoms, 36 k-points): 21 s on 16 vCPUs (AMD EPYC).", "Our DFT code, r²SCAN single point with band energies (12 atoms, 108 k-points, bands at 4 k-points): 11 s on 4 vCPUs (AMD EPYC).", "Our DFT code, r²SCAN DFPT Γ-point phonons, permittivity and Born charges with their ground state (12 atoms, 49 k-points, further k-points of its own for the field's response): 29 s on 16 vCPUs (AMD EPYC).", "pydefect, finite-size charge corrections, 33 runs: 2 to 3 s each on 4 vCPUs, summing to 77 s.", "Its runs, timed or not, include those on the perfect crystal, and any on an element, but not those behind its hull of competing phases."]}}